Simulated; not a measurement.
{"formula": "C17H15CdNO6", "space_group": "C2/c", "property": "point defect", "of": {"defect": "O vacancy", "site": ["O", "8f", 0.0298, 0.3545, 0.5799]}, "method": {"name": "r²SCAN+rVV10 supercell at one k-point, searched from several starting structures in PBEsol, corrected for its size, and set against HSE06's band edges", "program": "VASP 6.6.1, with our DFT code for the band edges and the permittivity, and pydefect 0.10.1 for the correction", "known_error": "Seven anion vacancies' levels were 0.6 eV from measured ones on average; formation energies were 0.5 eV off for Schottky and Frenkel pairs, nearly all in halides, and a like calculation of neutral oxygen vacancies was 0.8 eV off."}, "notes": ["Charges from +2 to −2 were calculated, in a supercell of 160 atoms whose images lie 10.1 Å apart. There, at one mean-value k-point, away from Γ, VASP relaxed 15 defect structures with PBEsol, and then, with r²SCAN+rVV10, the best at each charge that the defect held. A relaxation stops, often at its first step in the second functional, once it is predicted to gain under 4 meV more in the first or 8 meV in the second, and that gain is counted. One that runs out of steps may have up to 50 meV left. The size correction (after Kumagai and Oba) uses a static permittivity of 3.2 to 4.3 by axis. Of three sites it is on the one that is lowest at a charge of 0, by 2.82 and 2.95 eV in PBEsol. Its other charges were started only there, and on another site its levels may differ.", "Only the nearest neighbours are listed, so longer bonds may be left out.", "The remaining notes are on the crystal's structure and ground state.", "The gap in r²SCAN+rVV10 is typically 20 to 30% too narrow, by our tests."], "caution": "Some of these results are doubtful; see the notes after them.", "values": {"stable_charges": null, "transition_levels": null, "formation_energy_with_fermi_level_at_valence_band_top_eV": null, "formation_energy_with_fermi_level_in_mid_gap_eV": null}, "structure": {"cell": {"a": 10.053, "b": 20.693, "c": 7.569, "beta": 107.81}, "sites": [["N", "4e", 0, 0.2457, 0.25], ["H", "4e", 0, 0.8518, 0.25], ["H", "8f", 0.0226, 0.256, 0.5958], ["H", "8f", 0.0243, 0.453, 0.5953], ["H", "8f", 0.1355, 0.4135, 0.9135], ["H", "8f", 0.1364, 0.2963, 0.9134], ["H", "8f", 0.2048, 0.0295, 0.2151], ["H", "8f", 0.2142, 0.2413, 0.3188], ["H", "8f", 0.2253, 0.1223, 0.3326], ["Cd", "4e", 0, 0.3556, 0.25], ["C", "4e", 0, 0.0396, 0.25], ["C", "4e", 0, 0.1105, 0.25], ["C", "4e", 0, 0.9041, 0.25], ["C", "8f", 0.0213, 0.4118, 0.8545], ["C", "8f", 0.0222, 0.2976, 0.8542], ["C", "8f", 0.1146, 0.0051, 0.2326], ["C", "8f", 0.1157, 0.0621, 0.7342], ["C", "8f", 0.12, 0.2124, 0.2893], ["C", "8f", 0.1244, 0.1458, 0.2925], ["C", "8f", 0.2428, 0.0969, 0.7223], ["O", "8f", 0.0298, 0.3545, 0.5799], ["O", "8f", 0.1619, 0.4363, 0.3128], ["O", "8f", 0.2464, 0.3433, 0.2469]], "relaxed_in": "r²SCAN+rVV10", "starting_structure": "a measured one from the Crystallography Open Database"}, "ground_state": {"method": "r²SCAN+rVV10", "program": "our DFT code", "energy_above_hull_meV_per_atom": 193, "magnetic_order": "none"}, "notes_on_the_results": {"notes": ["The band edges are HSE06's, by our DFT code, 4.3 eV apart. Aligned by the mean electrostatic potential, HSE06's valence-band top lies 0.53 eV below r²SCAN+rVV10's, and its conduction-band bottom 0.39 eV above r²SCAN+rVV10's, whose gap is 3.35 eV with the supercell's settings. Unless it is said below, a deep level stays put while those edges move, so its depth changes by that edge's shift.", "The defect's levels aren't settled, since at a charge of +2 a run didn't finish or didn't settle.", "The study goes on without counting those runs of the defect, so none of the numbers below is settled. That leaves no calculated state at a charge of +2, though one there may be stable. It may lie far lower, so any formation energy below may be far too high, and any charge beyond those that were calculated is a guess. The states that are counted give no level in the gap.", "At a charge of 0, one H atom nearby moves 1.3 Å towards the site, and then has 1 C at 1.09 Å, while one other H atom moves 0.7 Å towards the site, and two C have formed a bond of 1.55 Å.", "Formation energy, not settled: −0.70 eV with the Fermi level in mid-gap (−0.70 eV at the valence-band top and −0.70 eV at the conduction-band bottom), with a chemical potential, counted from the element at 0 K, of −2.56 eV for O, in equilibrium with elemental C, solid CH₄ from the Materials Project, solid H₂O from the Materials Project and solid NH₃·H₂O. By these energies the crystal can't form from H₂, N₂ and O₂ at 1000 K and 1 bar (−0.71 eV for H, −1.03 eV for N and −1.10 eV for O), so, of the growths that its competing phases allow, the one that needs the least of those gases is taken, whether or not it is the best. Where the energy is below zero, the defect would form until it had moved the Fermi level. These energies put the crystal 193 meV per atom above its competing phases of other formulas, so it is taken as level with them, which narrows the chemical potentials' range or fixes them.", "At a charge of +2 at least one starting structure didn't settle, or rearranged the whole cell, and is left out."]}, "run_times": {"this_property": ["Our DFT code, r²SCAN single point, 2 runs (80 atoms): 12 s (20 k-points) and 19 s (60 k-points) on 16 vCPUs (AMD EPYC).", "Our DFT code, r²SCAN single point with band energies, 4 runs (80 atoms): from 16 s (24 k-points, bands at 4 k-points) to 34 s (20 k-points, bands at 46 k-points) on 16 vCPUs, summing to 98 s.", "Our DFT code, HSE06 single point with band energies (80 atoms, 9 k-points, bands at 2 k-points): 3.3 min on 32 vCPUs (Intel Xeon).", "Our DFT code, r²SCAN DFPT Γ-point phonons, permittivity and Born charges with their ground state (80 atoms, 20 k-points, further k-points of its own for the field's response): 5.7 min on 16 vCPUs (Intel Xeon).", "pydefect, finite-size charge corrections, 9 runs: 2 to 5 s each on 4 vCPUs (AMD EPYC), summing to 27 s.", "Its runs, timed or not, include those on the perfect crystal, and any on an element, but not those behind its hull of competing phases."]}}